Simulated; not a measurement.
{"property": "core-level binding energies and their shifts (XPS)", "surface": "bare Mo(110)", "species": "AlMe3 (trimethylaluminium), adsorbed whole. Its Al is bonded to 3 Mo of the surface; 3 of its C are each bonded to 1 Mo of the surface.", "structure_from": "r²SCAN+rVV10 in our DFT code relaxed it, after a search with a learned potential. It's the lowest structure found in which the adsorbate stays whole, but the search also met a lower product of a reaction. In that functional it lies at -2.15 eV from the clean slab and the free adsorbate.", "series": ["Core levels after adsorption of the methylaluminium chlorides on bare Mo(110), changing the number of Cl", "Core levels after adsorption of compounds of Al on bare Mo(110), changing the ligands", "Core levels after adsorption of the compounds MMe3 on bare Mo(110), changing the central atom M", "Core levels after adsorption of AlMe3 on the close-packed faces of bare metals, changing the metal", "Core levels after adsorption of AlMe3 on the metals, nitrides and oxides that meet in selective deposition, changing the surface"], "slab": "The slab was cut from the bulk crystal, with 4 atomic layers. The lowest 2 are held at the bulk's places. Here its cell has 64 Mo, Al, 3 C and 9 H in all, on 1.12 nm², which makes 0.89 of the added species per nm².", "definition": "A binding energy is the energy that takes one electron out of that atom's core shell, with the other electrons relaxed and the nuclei held, as in the main line of an X-ray photoelectron spectrum (XPS). It counts from the Fermi level. For a shift from a gas, the clean face's work function is added. A shift is this line less the other, so that a positive one is a higher binding energy. Its initial-state part is the change in the depth of the shell's Kohn–Sham level without a hole, and its final-state part is the rest, which is negative where the hole is better screened. Satellites, multiplets and vibrations are left out.", "method": "Plane-wave PAW DFT in VASP 6.6.1, in r²SCAN, RPBE and PBEsol, all on that one structure, with a cutoff of 450 eV, real-space projectors, Gaussian smearing of 0.15 eV, a Γ-centred 3×3 mesh, and the Coulomb kernel cut off across the vacuum. The PAW files are Mo_sv, Al_GW, C and H. Each energy is the difference of two self-consistent total energies, with and without the hole (ΔSCF). The hole is spherical and has no spin, and the rest of the core is frozen. The runs have no spin. The electron goes to the Fermi level. Our own classical correction, for a charge and its mirror image with the calculated dipole, takes out the repulsion of the hole's periodic images. Charges are Bader's, from critic2, and count the hole's own. They're only a rough guide to a shift, since a hole makes its atom's basin swell, and the border between two atoms of one element moves easily. So a species' gain of Bader electrons overstates what the hole draws from the slab, most of all where its atom is bonded to the surface. A bond here is a distance within about 0.4 Å of the sum of two covalent radii.", "scale": "The calculation gives only differences, so each functional is made to match one measured line of each element, which no shift depends on: Al 2p3/2 at 72.7 eV from the Fermi level in aluminium (as given by Preobrajenski et al., 2021); C 1s at 290.84 eV in CH4 gas (as given by Wang and Chong, 2025); Mo 3d5/2 at 227.9 eV from the Fermi level in molybdenum (as given by the X-Ray Data Booklet).", "known_errors": "Our lab check was on faces of metals, clean and with atoms or small molecules. r²SCAN missed 19 measured shifts of the substrate's own top atoms by 0.07 eV on average, or 20% of their mean size (RPBE by 0.06 eV and PBEsol by 0.06 eV), and by 0.1 at most, and had the right sign in 15 of the 15 of 0.2 eV or more. It missed 34 binding energies by 0.20 eV on average, or 0.05% (RPBE by 0.26 eV and PBEsol by 0.27 eV), and by 0.7 at most. In a change of those from one species or surface to another it missed by 0.29 eV, or 23% of the changes' mean size. That met our own marks. It had no case like this one, with such a species on this sort of substrate, so these values' errors may be larger. The scale of Al is set in a metallic crystal, and carries over to other materials less well. On such scales r²SCAN's binding energies of gases were off from measurements by -0.1 to +0.1 eV for Sn, -1.2 to -0.3 eV for Ti, -1.1 to -0.3 eV for Cr, +0.3 to +0.4 eV for Fe and +0.2 to +0.9 eV for Co (at most 0.3%), and no other element was tested. A distance between such a line and another element's has that error too, and shifts between like compounds should be surer. On the molecules by which we chose the PAW files, r²SCAN's shifts differed on average from those of all-electron PySCF, whose whole core relaxes, by 0.15 eV for Al (6%; 6 molecules; 0.09 eV in the final-state part alone), 0.05 eV for C (1%; 10 molecules; 0.03 eV in the final-state part alone) and 0.17 eV for Mo (3%; 4 molecules; 0.04 eV in the final-state part alone). In tests on Al, Cu or Ru, a line moved by 0.02 eV on average and 0.07 at most with the holes twice as far apart, at the same coverage (6 holes, in PBEsol); by 0.01 eV on average and 0.02 at most with a finer k-mesh (6 holes, in PBEsol); by 0.04 eV on average and 0.14 at most with a cutoff of 600 eV and exact projectors (6 holes, in r²SCAN). At the top of a tall species the holes' distance moved one by 0.11 eV. No thicker slab of a metal was tested. No shift of a surface species from a free molecule was checked against measurements, and such a one also has the error of the face's vacuum level. The lines are for this coverage, and include the field of the species in the other cells. In three PBEsol tests outside metals, a quarter of the coverage moved a line by 0.14 to 0.37 eV, or 14 to 27% of the species' change to the vacuum level. A line also depends on its structure: bonds 0.02 Å shorter moved one molecule's Hf 4f by 0.22 eV.", "substrate": {"about": "Its own lines are of a hole in a supercell of 64 atoms of the bulk crystal, at the slab's calculated lattice. The scales' crystals have lattices of their own, so even a pure metal's line can differ a little from the one that sets its scale.", "binding_energy_eV": {"Mo 3d5/2": {"r²SCAN": 227.9, "RPBE": 227.9, "PBEsol": 227.9}}, "clean_face's_work_function_eV": {"r²SCAN": 4.63, "RPBE": 4.45, "PBEsol": 4.74}, "work_function_with_the_species_in_r²SCAN_eV": 3.97}, "lines": [{"line": "Al 2p3/2", "atom": "Al1", "which_is": "Al in AlMe3, bonded to 3 C, and to 3 Mo of the surface", "atoms_like_it_with_itself": 1, "bond_lengths_ang": {"C": [2.0, 2.0, 2.02], "surface Mo": [2.7, 2.72, 2.73]}, "height_over_the_clean_face's_outermost_heavy_atom_ang": 2.2, "binding_energy_eV": {"r²SCAN": 72.22, "RPBE": 72.25, "PBEsol": 72.2}, "shifts": [{"from": "free AlMe3's Al bonded to 3 C", "eV": {"r²SCAN": -2.49, "RPBE": -2.58, "PBEsol": -2.38}, "initial-state_part_in_r²SCAN_eV": 0.63, "final-state_part_in_r²SCAN_eV": -3.12}], "in_r²SCAN": {"bader_charge_without_and_with_the_hole_e": [2.13, 1.5], "species'_gain_of_bader_electrons_with_the_hole": 1.24, "correction_for_the_hole's_images_already_included_eV": 0.0}}, {"line": "C 1s", "atom": "C2", "which_is": "C in AlMe3, bonded to 3 H and Al, and to Mo of the surface", "atoms_like_it_with_itself": 3, "bond_lengths_ang": {"H": [1.09, 1.1, 1.12], "Al": [2.0], "surface Mo": [2.64]}, "height_over_the_clean_face's_outermost_heavy_atom_ang": 2.7, "binding_energy_eV": {"r²SCAN": 283.46, "RPBE": 283.51, "PBEsol": 283.53}, "shifts": [{"from": "free AlMe3's C bonded to 3 H and Al", "eV": {"r²SCAN": -1.36, "RPBE": -1.49, "PBEsol": -1.27}, "initial-state_part_in_r²SCAN_eV": 1.52, "final-state_part_in_r²SCAN_eV": -2.88}], "in_r²SCAN": {"bader_charge_without_and_with_the_hole_e": [-0.77, -1.41], "species'_gain_of_bader_electrons_with_the_hole": 0.65, "range_of_the_like_atoms'_initial-state_shifts_from_this_one_eV": [0.0, 0.05], "correction_for_the_hole's_images_already_included_eV": -0.02}}, {"line": "Mo 3d5/2", "atom": "Mo3", "which_is": "surface Mo bonded to 10 Mo, and to C and Al of the species", "atoms_like_it_with_itself": 3, "bond_lengths_ang": {"Mo": "2.70 to 3.24", "species C": [2.64], "species Al": [2.72]}, "height_over_the_clean_face's_outermost_heavy_atom_ang": 0.1, "binding_energy_eV": {"r²SCAN": 227.75, "RPBE": 227.74, "PBEsol": 227.75}, "shifts": [{"from": "the substrate's own line", "eV": {"r²SCAN": -0.14, "RPBE": -0.16, "PBEsol": -0.15}, "initial-state_part_in_r²SCAN_eV": -0.01, "final-state_part_in_r²SCAN_eV": -0.13}], "in_r²SCAN": {"bader_charge_without_and_with_the_hole_e": [0.03, -0.42], "correction_for_the_hole's_images_already_included_eV": 0.0}}], "agreement_of_the_functionals": {"shifts_whose_sign_they_agree_on": 3, "shifts_whose_sign_they_disagree_on": 0, "their_mean_span": "0.14 eV, or 11% of the shifts' mean size"}, "clean_face's_top_atoms'_binding_energies_in_r²SCAN_eV": ["Mo bonded to 10 Mo, 0.0 Å deep: 227.71", "Mo bonded to 14 Mo, 2.1 Å deep: 228.03"], "structure": {"about": "In Å, with z along the outward normal. The atoms with lines are numbered, and the rest of the species and the slab's nearest atoms follow.", "cell_ang": [[10.891, 0.0, 0.0], [-3.63, 10.268, 0.0], [0.0, 0.0, 20.0]], "atoms": ["Al1 0.00 0.00 0.00", "C2 -1.74 -0.86 0.51", "Mo3 -1.42 -0.98 -2.11", "H -1.49 -1.66 1.21", "H -2.46 -1.37 -0.18", "H -2.34 -0.10 1.01", "C 0.23 1.92 0.51", "H -0.69 2.24 1.00", "H 0.47 2.77 -0.18", "H 1.07 1.96 1.21", "C 1.60 -1.14 0.44", "H 1.23 -1.98 1.04", "H 2.32 -1.64 -0.26", "H 2.27 -0.51 1.05", "Mo 1.38 -0.98 -2.10", "Mo 0.45 1.66 -2.11", "Mo 3.14 -6.05 -2.22", "Mo -4.14 -0.95 -2.22", "Mo -2.29 -2.24 -4.34", "Mo -0.48 -3.54 -2.21", "Mo 2.26 -3.54 -2.22", "Mo -6.80 -0.95 -2.22", "Mo -0.46 0.32 -4.31", "Mo -2.32 1.64 -2.23", "Mo 2.26 4.20 -2.22", "Mo -3.21 -3.53 -2.22", "Mo -3.19 0.33 -4.33", "Mo 0.42 -2.22 -4.32", "Mo 3.18 1.64 -2.21"]}, "run_times": ["the ground state of a slab in VASP, in PBEsol and then RPBE and then r²SCAN (77 atoms): 2,259 s on 16 vCPUs (AMD EPYC).", "a core hole of a slab in VASP, in PBEsol and then RPBE and then r²SCAN, 3 runs (77 atoms): 1,887 to 4,392 s each on 16 vCPUs (AMD EPYC)."]}